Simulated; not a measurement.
{"formula": "InSnTe3", "space_group": "P-31m", "property": "refractive index and optical absorption", "method": {"name": "r²SCAN+rVV10 by independent particles, moved to HSE06's gap, without excitons, local fields, phonons or spin–orbit coupling", "program": "dft", "known_error": "In our tests on 54 crystals with direct gaps over 1.2 eV, it missed the refractive index measured below the gap by 3% on average, while Abbe numbers were about a quarter too high, and absorption near the edge was often only half the measured."}, "notes": ["Local fields would lower the index and the absorption most for light polarised perpendicular to its layers. In our tests on four layered semiconductors, that index less the one within the layers was 0.2 to 0.6 too high, so a large birefringence may be half the real one, and a small one many times too small or of the wrong sign. If p, d or f levels of Te form a band edge, spin–orbit coupling mixes them, which can brighten a weak or forbidden transition, though not one that parity forbids, and can shrink the spread between polarisations."], "caution": "Some of these results are doubtful; see the notes after them.", "structure": {"cell": {"a": 7.329, "c": 7.404}, "sites": [["In", "2c", "1/3", "2/3", 0], ["Sn", "2e", 0, 0, 0.185], ["Te", "6k", 0.3675, 0, 0.2613]], "relaxed_in": "r²SCAN+rVV10", "starting_structure": "a guess, made by putting other elements into another crystal's structure, and relaxing or resizing it with learned potentials"}, "values": {"refractive_index_at_long_wavelengths": 3.51, "electronic_permittivity": 12.3, "refractive_index_at_589_nm": 4.43, "refractive_index_at_589_nm_by_polarisation": {"across c": 4.96, "along c": 3.12}, "birefringence_at_long_wavelengths": 0.518, "birefringence_at_589_nm": 1.839, "abbe_number": null, "onset_of_direct_absorption_at_1_per_μm_eV": 1.26, "onset_above_band_gap_eV": 0.58, "onset_of_direct_absorption_at_10_per_μm_eV": 1.61, "direct_absorption_at_589_nm_per_μm": 37, "efficiency_of_an_ideal_solar_cell_0.5_μm_thick_by_direct_absorption_percent": 14.3}, "ground_state": {"method": "r²SCAN+rVV10", "program": "dft", "energy_above_hull_meV_per_atom": 65, "magnetic_order": "none"}, "notes_on_the_results": {"notes": ["Every transition is moved up by 0.25 eV, which makes the least direct gap 0.98 eV, as in HSE06. The band gap in HSE06 is 0.68 eV, and without phonons nothing is absorbed between the two.", "The transition across r²SCAN+rVV10's least direct gap, at Γ, is forbidden or nearly so: its Kane energy 2|p|²/m is under 0.01 eV. The first transition at that point whose mean Kane energy is 1 eV or more lies 0.26 eV higher.", "Some polarisation reaches 1 per μm at 1.24 eV, and at 1.38 eV all of them do, a spread of 0.14 eV. By axis, it is first reached at 1.24 eV across c and 1.38 eV along c.", "Up to 8 eV, the mean ε₂, smoothed by 0.1 eV, has peaks of 14 at 2.2 eV and 12 at 4.0 eV.", "Light of 589 nm lies above the direct gap, so the index there is the real part of a complex one, which we haven't tested and which can change fast with the wavelength. The mean index doesn't rise from 656 nm to 486, where it is 4.33 and 3.49, so it has no Abbe number.", "Sunlight (AM1.5G) offers 61.1 mA/cm² above the band gap of 0.68 eV, of which a film 500 nm thick on a mirror, with no reflection at its front, absorbs 39.5 by direct transitions. With only the radiative loss of a perfect absorber with that gap, a film's efficiency would be 14.3%.", "Spin–orbit coupling, which is left out, narrows the least direct gap by 0.24 eV, and may move the onsets by as much. A solar cell's efficiency could be far from this one.", "The onsets share the error of HSE06's gap. In our tests on 27 semiconductors to which it gave under 1 eV, HSE06 missed the measured gap by 0.2 eV on average.", "The remaining notes are on the crystal's structure and ground state.", "In r²SCAN+rVV10, a gap as narrow as this crystal's is often half the real one, or less."]}, "run_times": {"this_property": ["HSE06 single point with band energies (10 atoms, 4×4×4 k-mesh, bands at 4 k-points): 80 s on 16 vCPUs (Intel Xeon).", "r²SCAN+rVV10 single point with independent-particle optics (10 atoms, 5×5×5 k-mesh, 135 bands, k·p interpolation between the k-points): 2.1 min on 4 vCPUs (Intel Xeon).", "r²SCAN+rVV10 single point with independent-particle optics (10 atoms, 5×5×5 k-mesh, 1 k-point for the optics, 18 empty bands): 39 s on 4 vCPUs (Intel Xeon).", "Together these used 32 vCPU-minutes."]}}